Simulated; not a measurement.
{"formula": "NaGe3P3", "space_group": "Pmc2_1", "property": "the gap in a hybrid made for molecules, with unscreened exchange at long range", "method": {"name": "a long-range corrected hybrid, starting from the crystal as relaxed in r²SCAN", "program": "dft", "settings": {"hybrid": "CAM-B3LYP"}, "run_in": "CAM-B3LYP", "as_run": ["The DFT code calculated the crystal as relaxed in r²SCAN, with no atom moved, in CAM-B3LYP, which has 19% exact exchange at short range and 65% at long range, with parameters fitted to molecules."], "in_general": "CAM-B3LYP (Yanai et al., 2004) and LC-ωPBE (Vydrov and Scuseria, 2006) lack a crystal's screening. Spin–orbit coupling and zero-point motion are left out. Allowing for those, in our tests CAM-B3LYP's gaps were 1 to 3 eV too wide in semiconductors and main-group oxides, and LC-ωPBE's 4 to 5, reaching 5 and 7 with partly filled d shells. CAM-B3LYP was within about 1 eV in alkali halides and alkaline-earth fluorides. The DFT code gives the levels and the moments. Our own scripts find the band edges, taking levels between the k-mesh's points from a like hybrid of shorter range."}, "notes": ["The DFT code calculated the crystal as relaxed in r²SCAN, with no atom moved, in CAM-B3LYP, which has 19% exact exchange at short range and 65% at long range, with parameters fitted to molecules."], "values": {"band_gap_by_CAM-B3LYP_in_eV": 4.36}, "structure": {"cell": {"a": 3.63, "b": 8.412, "c": 10.444}, "sites": [["Na", "2a", 0, 0.1345, 0], ["Ge", "2a", 0, 0.2053, 0.2854], ["Ge", "2a", 0, 0.502, 0.8508], ["Ge", "2b", 0.5, 0.317, 0.5853], ["P", "2a", 0, 0.2725, 0.7209], ["P", "2b", 0.5, 0.129, 0.4226], ["P", "2b", 0.5, 0.434, 0.9875]], "relaxed_in": "r²SCAN", "starting_structure": "a measured one from the Crystallography Open Database"}, "notes_on_the_results": {"notes": ["Band gap (CAM-B3LYP): 4.36 eV, indirect, from a point near k = (0, 0, 0.44) to the zone-boundary point k = (0.5, 0, 0). The least direct gap is 4.62 eV, at a point near k = (0, 0, 0.44). r²SCAN's own gap is 1.39 eV, from the zone-boundary point k = (0, 0.5, 0) to the zone-boundary point k = (0.5, 0, 0), and its least direct gap is 1.70 eV. Here k is in the reciprocal axes of the conventional cell."]}, "run_times": {"this_calculation": ["CAM-B3LYP single point (14 atoms, 48 k-points): 2.9 min on 16 vCPUs (Intel Xeon).", "The DFT code, double-range-separated hybrid single point with band energies (14 atoms, 48 k-points, bands at 2 k-points): 1.8 min on 16 vCPUs (AMD EPYC).", "Together these used 75 vCPU-minutes."]}}